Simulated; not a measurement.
{"formula": "RhNb5Te12", "space_group": "C2/m", "property": "magnetic ground state among collinear orders", "method": {"name": "r²SCAN+rVV10", "program": "dft", "known_error": "On metals with no moment on V to Ni or in an f shell in our tests, it told rightly whether a magnet has a net moment or is an antiferromagnet in 4 of 7, gave moments to 7 of 18 that have no magnetic order, and made weak magnets' moments several times too large. Its competing phases and elements may have used any of our builds. Put on one zero, their energies agreed within 0.13 meV per atom in nine of ten, but about one magnetic run in fifty ended in another state."}, "notes": ["The moments are spins alone, and a site's is that within a sphere whose radius is about 0.4 of its atom's shortest bond.", "A label such as Nb1 counts that element's sites, in the structure's order.", "The values with spin–orbit coupling rest on a further run, with no atom moved and the spins started along c. All the others leave it out.", "The polarisation is averaged over about 0.1 eV."], "caution": "Some of these results are doubtful; see the notes after them.", "values": {"magnetic_order": "ferromagnetic", "kind_of_order_is_decided_in_this_method": false, "net_moment_μB_per_formula_unit": 1.07, "magnetisation_T": 0.025, "site_moments_μB": {"Nb1": 0.29, "Nb3": 0.26}, "spin_polarisation_at_fermi_level_percent": 8, "with_spin_orbit": {"sizes_of_spin_moments_μB": {"Nb": {"from": 0.01, "to": 0.29}}, "net_spin_moment_μB_per_formula_unit": 1.06}, "without_it_on_the_same_k_points": {"sizes_of_spin_moments_μB": {"Nb": {"from": 0.01, "to": 0.32}}, "net_spin_moment_μB_per_formula_unit": 1.18}, "list_of_orders": [{"order": "parallel spins", "energy_meV_per_magnetic_atom": 0}, {"order": "spins opposed in all of the Nb1–Nb1 pairs at 14.03 Å (0.2 μB on Nb)", "energy_meV_per_magnetic_atom": 0.3}, {"order": "no moments", "energy_meV_per_magnetic_atom": 4.3}]}, "structure": {"cell": {"a": 6.317, "b": 11.158, "c": 14.03, "beta": 97.63}, "sites": [["Rh", "2a", 0, 0, 0], ["Nb", "2d", 0, 0.5, 0.5], ["Nb", "4g", 0, 0.3649, 0], ["Nb", "4h", 0, 0.1664, 0.5], ["Te", "4i", 0.1277, 0, 0.3695], ["Te", "4i", 0.2616, 0, 0.8606], ["Te", "8j", 0.1254, 0.333, 0.3688], ["Te", "8j", 0.1896, 0.1707, 0.1195]], "relaxed_in": "r²SCAN+rVV10", "starting_structure": "a calculated one from the Alexandria database"}, "ground_state": {"method": "r²SCAN+rVV10", "program": "dft", "energy_above_hull_meV_per_atom": 59}, "notes_on_the_results": {"notes": ["By their coarse meshes of k-points, the list's energies can be several meV off.", "The magnetic order is undecided, since the lowest states are too close to rank with confidence. One of them has opposed spins and no net moment, and the values are for another. DFT often gives a metal weak moments that the real one lacks, so this one's may not be real.", "This is the lowest state found from 15 collinear starts. The list's distances and energies, per magnetic atom, are from rougher runs with fewer k-points, on the structure relaxed from parallel spins. With the two compared states relaxed and with the full k-points, the best other state lies within 0.1 meV per magnetic atom of it. The atoms that count as magnetic here are 3/5 of the Nb."]}}